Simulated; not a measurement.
{"series": "Exchange of MeCp in M(MeCp)(cod) with NH3, in the gas", "what_changes": "the central atom, M", "about": "These values are gathered from the members' own records, and the series may have further members that aren't given here. A pair of members is compared in the methods that have both. The methods disagree on it if two put it in opposite orders, each by more than any stated margin, and it's otherwise too close to tell if one is within that margin. Signs are counted likewise. A percentage is null where the mean size is within the margin. Agreement between methods doesn't show that they're right.", "quantities": [{"quantity": "the reaction's enthalpy at 298 K, in kJ/mol", "methods_and_checks": ["Single points, in Gaussian bases, on PBE0-D3(BJ) structures, with shared vibrational and spin–orbit terms. CCSD(T) is in a triple-zeta basis, with MP2's correction to quadruple zeta. A member may never have been made. The check that follows covers only the members that are marked as within it. On 30 measured exchange enthalpies (nearly all the mean, per ligand, of replacing all of a centre's halides, methyls or hydrides with HF or water), ωB97M-V is off by a mean of 5 kJ/mol (11%), and passes the marks that were set beforehand."], "members": [{"member": "Co(MeCp)(cod)", "note": "ωB97M-V's reaction energy is 74 kJ/mol below CCSD(T)'s 245 (both electronic), so the main value is unsure. The methods disagree on the spin of Co(NH2)(cod): the broken-symmetry singlet (a mixture of spins, with ⟨S²⟩ = 0.62 in ωB97M-V) is lower in ωB97M(2). Every value is for the triplet. Its own record has more doubts.", "ωB97M-V": 163.4, "PBE0-D3(BJ)": 156.2, "r²SCAN-D4": 199.2, "ωB97M(2)": 365.1, "CCSD(T)": 237.0}, {"member": "Rh(MeCp)(cod)", "ωB97M-V": 213.5, "PBE0-D3(BJ)": 206.8, "r²SCAN-D4": 199.6, "ωB97M(2)": 239.3, "CCSD(T)": 222.7}, {"member": "Ir(MeCp)(cod)", "note": "By the learned potential, Ir(NH2)(cod) has a rearranged form, with 1 C–H bond broken, that is about 12 kJ/mol lower. The values are for the intact form.", "ωB97M-V": 234.8, "PBE0-D3(BJ)": 224.2, "r²SCAN-D4": 209.2, "ωB97M(2)": 253.6, "CCSD(T)": 229.8}], "agreement": {"margin": 4.0, "all methods": {"on_each_member's_sign": {"agree": 3, "disagree": 0}, "on_each_pair's_order": {"agree": 1, "disagree": 2}}, "PBE0-D3(BJ) against ωB97M-V": {"on_each_member's_sign": {"agree": 3, "disagree": 0}, "on_each_pair's_order": {"agree": 3, "disagree": 0}, "mean_difference": -8.17, "mean_absolute_difference_as_percent_of_the_mean_size": 4.0, "mean_absolute_difference_in_changes_between_members_as_percent_of_their_mean_size": 5.5}, "r²SCAN-D4 against ωB97M-V": {"on_each_member's_sign": {"agree": 3, "disagree": 0}, "on_each_pair's_order": {"agree": 2, "disagree": 0, "too_close_to_tell": 1}, "mean_difference": -1.23, "mean_absolute_difference_as_percent_of_the_mean_size": 12.3, "mean_absolute_difference_in_changes_between_members_as_percent_of_their_mean_size": 86.0}, "ωB97M(2) against ωB97M-V": {"on_each_member's_sign": {"agree": 3, "disagree": 0}, "on_each_pair's_order": {"agree": 1, "disagree": 2}, "mean_difference": 82.1, "mean_absolute_difference_as_percent_of_the_mean_size": 40.3, "mean_absolute_difference_in_changes_between_members_as_percent_of_their_mean_size": 256.2}, "CCSD(T) against ωB97M-V": {"on_each_member's_sign": {"agree": 3, "disagree": 0}, "on_each_pair's_order": {"agree": 1, "disagree": 2}, "mean_difference": 25.9, "mean_absolute_difference_as_percent_of_the_mean_size": 14.4, "mean_absolute_difference_in_changes_between_members_as_percent_of_their_mean_size": 110.1}}}, {"quantity": "the saddle point's enthalpy over the separate reactants at 298 K, in kJ/mol", "methods_and_checks": ["Single points, in Gaussian bases, on PBE0-D3(BJ) structures, with shared vibrational and spin–orbit terms. CCSD(T) is in a triple-zeta basis, with MP2's correction to quadruple zeta. A member may never have been made. The check that follows covers only the members that are marked as within it. A check on 9 measured activation energies (of β-hydride elimination from alkyls of B, Al and Ga, and of the decay of SiH4, Si2H6 and GeH4) missed its marks, as only 5 gave a saddle in PBE0. With ωB97M-V added for such saddles, 9 of the same cases give one, and ωB97M-V is off by a mean of 10 kJ/mol (6.3%), and most on Si2H6, whose saddle lies under its products. Its changes between like molecules are 83% off, and too few are clear for a verdict. Any complex of the two reactants isn't calculated here. Where a Lewis acid meets a base such as NH3 or H2O, the barrier from their complex can be higher by 100 kJ/mol or more."], "members": [{"member": "Co(MeCp)(cod)", "note": "The saddle is a singlet, and leads to products of that spin or to their complex. Reaching the triplet product needs a change of spin, and a saddle in that spin may lie lower. ωB97M-V's reaction energy is 74 kJ/mol below CCSD(T)'s 245 (both electronic), so the main value is unsure. Its own record has more doubts.", "ωB97M-V": 209.3, "PBE0-D3(BJ)": 194.8, "r²SCAN-D4": 195.1, "ωB97M(2)": 269.3, "CCSD(T)": 227.5}, {"member": "Rh(MeCp)(cod)", "note": "In enthalpy the saddle lies below the separate products, so parting those takes more than this barrier.", "ωB97M-V": 153.7, "PBE0-D3(BJ)": 139.7, "r²SCAN-D4": 122.8, "ωB97M(2)": 162.3, "CCSD(T)": 155.1}, {"member": "Ir(MeCp)(cod)", "note": "PBE0-D3(BJ) gave no saddle here that could be followed down to both sides, so for this barrier the structures and vibrations of the saddle and the reactants are ωB97M-V's. In enthalpy the saddle lies below the separate products, so parting those takes more than this barrier. By the learned potential, Ir(NH2)(cod) has a rearranged form, with 1 C–H bond broken, that is about 12 kJ/mol lower. The values are for the intact form.", "ωB97M-V": 149.1, "PBE0-D3(BJ)": 125.4, "r²SCAN-D4": 102.7, "ωB97M(2)": 148.5, "CCSD(T)": 140.7}], "agreement": {"margin": 4.0, "all methods": {"on_each_member's_sign": {"agree": 3, "disagree": 0}, "on_each_pair's_order": {"agree": 3, "disagree": 0}}, "PBE0-D3(BJ) against ωB97M-V": {"on_each_member's_sign": {"agree": 3, "disagree": 0}, "on_each_pair's_order": {"agree": 3, "disagree": 0}, "mean_difference": -17.4, "mean_absolute_difference_as_percent_of_the_mean_size": 10.2, "mean_absolute_difference_in_changes_between_members_as_percent_of_their_mean_size": 16.1}, "r²SCAN-D4 against ωB97M-V": {"on_each_member's_sign": {"agree": 3, "disagree": 0}, "on_each_pair's_order": {"agree": 3, "disagree": 0}, "mean_difference": -30.5, "mean_absolute_difference_as_percent_of_the_mean_size": 17.9, "mean_absolute_difference_in_changes_between_members_as_percent_of_their_mean_size": 53.5}, "ωB97M(2) against ωB97M-V": {"on_each_member's_sign": {"agree": 3, "disagree": 0}, "on_each_pair's_order": {"agree": 3, "disagree": 0}, "mean_difference": 22.7, "mean_absolute_difference_as_percent_of_the_mean_size": 13.5, "mean_absolute_difference_in_changes_between_members_as_percent_of_their_mean_size": 100.7}, "CCSD(T) against ωB97M-V": {"on_each_member's_sign": {"agree": 3, "disagree": 0}, "on_each_pair's_order": {"agree": 3, "disagree": 0}, "mean_difference": 3.73, "mean_absolute_difference_as_percent_of_the_mean_size": 5.5, "mean_absolute_difference_in_changes_between_members_as_percent_of_their_mean_size": 44.2}}}]}